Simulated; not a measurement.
{"series": "H₂O splitting across the bonds of amorphous SiOₓ with x = 1.75", "what_changes": "the bond", "about": "These values are gathered from the members' own records, and the series may have further members that aren't given here. A pair of members is compared in the methods that have both. The methods disagree on it if two put it in opposite orders, each by more than any stated margin, and it's otherwise too close to tell if one is within that margin. Signs are counted likewise. A percentage is null where the mean size is within the margin. Agreement between methods doesn't show that they're right.", "quantities": [{"quantity": "the lowest top over the free gas, in eV", "methods_and_checks": ["Plane-wave PAW DFT in VASP 6.6.1, at Γ, in periodic amorphous cells with no surface, which a learned potential quenched or annealed and DFT relaxed. The learned potential PET-MAD searched the bonds, and r²SCAN+rVV10 repeated a few. The other methods are single points at its structures. A molecule H–Y splits across a bond M–X, to give M–Y and X–H. It reacts, with no second one to help it, and energies have no zero-point term. A top is a path's highest saddle, and its barrier counts from the lowest minimum found before it, inside the film. A lowest value is among the few bonds that DFT repeated, and a typical one is a mean over about three near the potential's median. Energies over the free gas include the strain of making room in a cell of fixed volume, which a surface would spare, and which can outweigh the bonds' own energies in a dense film or for a large molecule. At a metal, Y usually ends among several cations, of which M is only one and needn't be the nearest, so a film's different bonds can give much the same products. In a silicate X may have no second Si, so that the reaction there cuts no bridge between two Si. These reactions missed our thin check against measurements: the lowest energies of reaction were about 1.1 eV (530%) too low, the measured ones lay between our lowest and typical ones, and one of three orders was wrong. In small molecules all four functionals put such tops about 0.2 eV (15%) under CCSD(T)'s, so their agreement doesn't bound the error. A typical value is also unsure by about 0.2 eV (11 to 27%), from the choice of bonds. In films with a metal, a harder search moved values by up to 0.4 eV (about half their size), and a large molecule's typical ones by far more."], "members": [{"member": "Si–O", "r²SCAN+rVV10": 0.31, "r²SCAN": 0.48, "rev-vdW-DF2": 0.34, "PBE0-D3(BJ)": 0.4}, {"member": "Si–Si", "r²SCAN+rVV10": 1.52, "r²SCAN": 1.72, "rev-vdW-DF2": 1.57, "PBE0-D3(BJ)": 1.74}], "agreement": {"margin": 0.1, "all methods": {"on_each_member's_sign": {"agree": 2, "disagree": 0}, "on_each_pair's_order": {"agree": 1, "disagree": 0}}, "r²SCAN against r²SCAN+rVV10": {"on_each_member's_sign": {"agree": 2, "disagree": 0}, "on_each_pair's_order": {"agree": 1, "disagree": 0}, "mean_difference": 0.185, "mean_absolute_difference_as_percent_of_the_mean_size": 20.2, "mean_absolute_difference_in_changes_between_members_as_percent_of_their_mean_size": 2.5}, "rev-vdW-DF2 against r²SCAN+rVV10": {"on_each_member's_sign": {"agree": 2, "disagree": 0}, "on_each_pair's_order": {"agree": 1, "disagree": 0}, "mean_difference": 0.04, "mean_absolute_difference_as_percent_of_the_mean_size": 4.4, "mean_absolute_difference_in_changes_between_members_as_percent_of_their_mean_size": 1.7}, "PBE0-D3(BJ) against r²SCAN+rVV10": {"on_each_member's_sign": {"agree": 2, "disagree": 0}, "on_each_pair's_order": {"agree": 1, "disagree": 0}, "mean_difference": 0.155, "mean_absolute_difference_as_percent_of_the_mean_size": 16.9, "mean_absolute_difference_in_changes_between_members_as_percent_of_their_mean_size": 10.7}}}, {"quantity": "the barrier at the bond with the lowest top, in eV", "methods_and_checks": ["Plane-wave PAW DFT in VASP 6.6.1, at Γ, in periodic amorphous cells with no surface, which a learned potential quenched or annealed and DFT relaxed. The learned potential PET-MAD searched the bonds, and r²SCAN+rVV10 repeated a few. The other methods are single points at its structures. A molecule H–Y splits across a bond M–X, to give M–Y and X–H. It reacts, with no second one to help it, and energies have no zero-point term. A top is a path's highest saddle, and its barrier counts from the lowest minimum found before it, inside the film. A lowest value is among the few bonds that DFT repeated, and a typical one is a mean over about three near the potential's median. Energies over the free gas include the strain of making room in a cell of fixed volume, which a surface would spare, and which can outweigh the bonds' own energies in a dense film or for a large molecule. At a metal, Y usually ends among several cations, of which M is only one and needn't be the nearest, so a film's different bonds can give much the same products. In a silicate X may have no second Si, so that the reaction there cuts no bridge between two Si. These reactions missed our thin check against measurements: the lowest energies of reaction were about 1.1 eV (530%) too low, the measured ones lay between our lowest and typical ones, and one of three orders was wrong. In small molecules all four functionals put such tops about 0.2 eV (15%) under CCSD(T)'s, so their agreement doesn't bound the error. A typical value is also unsure by about 0.2 eV (11 to 27%), from the choice of bonds. In films with a metal, a harder search moved values by up to 0.4 eV (about half their size), and a large molecule's typical ones by far more."], "members": [{"member": "Si–O", "r²SCAN+rVV10": 0.84, "r²SCAN": 0.82, "rev-vdW-DF2": 0.79, "PBE0-D3(BJ)": 0.84}, {"member": "Si–Si", "r²SCAN+rVV10": 2.05, "r²SCAN": 2.05, "rev-vdW-DF2": 1.99, "PBE0-D3(BJ)": 2.16}], "agreement": {"margin": 0.1, "all methods": {"on_each_member's_sign": {"agree": 2, "disagree": 0}, "on_each_pair's_order": {"agree": 1, "disagree": 0}}, "r²SCAN against r²SCAN+rVV10": {"on_each_member's_sign": {"agree": 2, "disagree": 0}, "on_each_pair's_order": {"agree": 1, "disagree": 0}, "mean_difference": -0.01, "mean_absolute_difference_as_percent_of_the_mean_size": 0.7, "mean_absolute_difference_in_changes_between_members_as_percent_of_their_mean_size": 1.7}, "rev-vdW-DF2 against r²SCAN+rVV10": {"on_each_member's_sign": {"agree": 2, "disagree": 0}, "on_each_pair's_order": {"agree": 1, "disagree": 0}, "mean_difference": -0.055, "mean_absolute_difference_as_percent_of_the_mean_size": 3.8, "mean_absolute_difference_in_changes_between_members_as_percent_of_their_mean_size": 0.8}, "PBE0-D3(BJ) against r²SCAN+rVV10": {"on_each_member's_sign": {"agree": 2, "disagree": 0}, "on_each_pair's_order": {"agree": 1, "disagree": 0}, "mean_difference": 0.055, "mean_absolute_difference_as_percent_of_the_mean_size": 3.8, "mean_absolute_difference_in_changes_between_members_as_percent_of_their_mean_size": 9.1}}}, {"quantity": "the lowest energy of reaction, in eV", "methods_and_checks": ["Plane-wave PAW DFT in VASP 6.6.1, at Γ, in periodic amorphous cells with no surface, which a learned potential quenched or annealed and DFT relaxed. The learned potential PET-MAD searched the bonds, and r²SCAN+rVV10 repeated a few. The other methods are single points at its structures. A molecule H–Y splits across a bond M–X, to give M–Y and X–H. It reacts, with no second one to help it, and energies have no zero-point term. A top is a path's highest saddle, and its barrier counts from the lowest minimum found before it, inside the film. A lowest value is among the few bonds that DFT repeated, and a typical one is a mean over about three near the potential's median. Energies over the free gas include the strain of making room in a cell of fixed volume, which a surface would spare, and which can outweigh the bonds' own energies in a dense film or for a large molecule. At a metal, Y usually ends among several cations, of which M is only one and needn't be the nearest, so a film's different bonds can give much the same products. In a silicate X may have no second Si, so that the reaction there cuts no bridge between two Si. These reactions missed our thin check against measurements: the lowest energies of reaction were about 1.1 eV (530%) too low, the measured ones lay between our lowest and typical ones, and one of three orders was wrong. In small molecules all four functionals put such tops about 0.2 eV (15%) under CCSD(T)'s, so their agreement doesn't bound the error. A typical value is also unsure by about 0.2 eV (11 to 27%), from the choice of bonds. In films with a metal, a harder search moved values by up to 0.4 eV (about half their size), and a large molecule's typical ones by far more."], "members": [{"member": "Si–O", "r²SCAN+rVV10": -0.71, "r²SCAN": -0.52, "rev-vdW-DF2": -0.49, "PBE0-D3(BJ)": -0.62}, {"member": "Si–Si", "r²SCAN+rVV10": -0.73, "r²SCAN": -0.56, "rev-vdW-DF2": -0.35, "PBE0-D3(BJ)": -0.59}], "agreement": {"margin": 0.1, "all methods": {"on_each_member's_sign": {"agree": 2, "disagree": 0}, "on_each_pair's_order": {"agree": 0, "disagree": 0, "too_close_to_tell": 1}}, "r²SCAN against r²SCAN+rVV10": {"on_each_member's_sign": {"agree": 2, "disagree": 0}, "on_each_pair's_order": {"agree": 0, "disagree": 0, "too_close_to_tell": 1}, "mean_difference": 0.18, "mean_absolute_difference_as_percent_of_the_mean_size": 25.0, "mean_absolute_difference_in_changes_between_members_as_percent_of_their_mean_size": null}, "rev-vdW-DF2 against r²SCAN+rVV10": {"on_each_member's_sign": {"agree": 2, "disagree": 0}, "on_each_pair's_order": {"agree": 0, "disagree": 0, "too_close_to_tell": 1}, "mean_difference": 0.3, "mean_absolute_difference_as_percent_of_the_mean_size": 41.7, "mean_absolute_difference_in_changes_between_members_as_percent_of_their_mean_size": null}, "PBE0-D3(BJ) against r²SCAN+rVV10": {"on_each_member's_sign": {"agree": 2, "disagree": 0}, "on_each_pair's_order": {"agree": 0, "disagree": 0, "too_close_to_tell": 1}, "mean_difference": 0.115, "mean_absolute_difference_as_percent_of_the_mean_size": 16.0, "mean_absolute_difference_in_changes_between_members_as_percent_of_their_mean_size": null}}}, {"quantity": "a typical top over the free gas, in eV", "methods_and_checks": ["Plane-wave PAW DFT in VASP 6.6.1, at Γ, in periodic amorphous cells with no surface, which a learned potential quenched or annealed and DFT relaxed. The learned potential PET-MAD searched the bonds, and r²SCAN+rVV10 repeated a few. The other methods are single points at its structures. A molecule H–Y splits across a bond M–X, to give M–Y and X–H. It reacts, with no second one to help it, and energies have no zero-point term. A top is a path's highest saddle, and its barrier counts from the lowest minimum found before it, inside the film. A lowest value is among the few bonds that DFT repeated, and a typical one is a mean over about three near the potential's median. Energies over the free gas include the strain of making room in a cell of fixed volume, which a surface would spare, and which can outweigh the bonds' own energies in a dense film or for a large molecule. At a metal, Y usually ends among several cations, of which M is only one and needn't be the nearest, so a film's different bonds can give much the same products. In a silicate X may have no second Si, so that the reaction there cuts no bridge between two Si. These reactions missed our thin check against measurements: the lowest energies of reaction were about 1.1 eV (530%) too low, the measured ones lay between our lowest and typical ones, and one of three orders was wrong. In small molecules all four functionals put such tops about 0.2 eV (15%) under CCSD(T)'s, so their agreement doesn't bound the error. A typical value is also unsure by about 0.2 eV (11 to 27%), from the choice of bonds. In films with a metal, a harder search moved values by up to 0.4 eV (about half their size), and a large molecule's typical ones by far more."], "members": [{"member": "Si–O", "note": "It's over 3 bonds. A doubt at one of them: The path's stretches weren't all joined by saddles' own descents, so it may have a further hump. The path's own end is only 0.15 eV under its top, so the way on to the products' lowest form may pass higher.", "r²SCAN+rVV10": 1.28, "r²SCAN": 1.49, "rev-vdW-DF2": 1.33, "PBE0-D3(BJ)": 1.4}, {"member": "Si–Si", "note": "It's over 3 bonds. The potential found a path of this reaction's own at only 4 of 24 random bonds.", "r²SCAN+rVV10": 1.65, "r²SCAN": 1.85, "rev-vdW-DF2": 1.72, "PBE0-D3(BJ)": 1.87}], "agreement": {"margin": 0.1, "all methods": {"on_each_member's_sign": {"agree": 2, "disagree": 0}, "on_each_pair's_order": {"agree": 1, "disagree": 0}}, "r²SCAN against r²SCAN+rVV10": {"on_each_member's_sign": {"agree": 2, "disagree": 0}, "on_each_pair's_order": {"agree": 1, "disagree": 0}, "mean_difference": 0.205, "mean_absolute_difference_as_percent_of_the_mean_size": 14.0, "mean_absolute_difference_in_changes_between_members_as_percent_of_their_mean_size": 2.7}, "rev-vdW-DF2 against r²SCAN+rVV10": {"on_each_member's_sign": {"agree": 2, "disagree": 0}, "on_each_pair's_order": {"agree": 1, "disagree": 0}, "mean_difference": 0.06, "mean_absolute_difference_as_percent_of_the_mean_size": 4.1, "mean_absolute_difference_in_changes_between_members_as_percent_of_their_mean_size": 5.4}, "PBE0-D3(BJ) against r²SCAN+rVV10": {"on_each_member's_sign": {"agree": 2, "disagree": 0}, "on_each_pair's_order": {"agree": 1, "disagree": 0}, "mean_difference": 0.17, "mean_absolute_difference_as_percent_of_the_mean_size": 11.6, "mean_absolute_difference_in_changes_between_members_as_percent_of_their_mean_size": 27.0}}}, {"quantity": "a typical barrier, in eV", "methods_and_checks": ["Plane-wave PAW DFT in VASP 6.6.1, at Γ, in periodic amorphous cells with no surface, which a learned potential quenched or annealed and DFT relaxed. The learned potential PET-MAD searched the bonds, and r²SCAN+rVV10 repeated a few. The other methods are single points at its structures. A molecule H–Y splits across a bond M–X, to give M–Y and X–H. It reacts, with no second one to help it, and energies have no zero-point term. A top is a path's highest saddle, and its barrier counts from the lowest minimum found before it, inside the film. A lowest value is among the few bonds that DFT repeated, and a typical one is a mean over about three near the potential's median. Energies over the free gas include the strain of making room in a cell of fixed volume, which a surface would spare, and which can outweigh the bonds' own energies in a dense film or for a large molecule. At a metal, Y usually ends among several cations, of which M is only one and needn't be the nearest, so a film's different bonds can give much the same products. In a silicate X may have no second Si, so that the reaction there cuts no bridge between two Si. These reactions missed our thin check against measurements: the lowest energies of reaction were about 1.1 eV (530%) too low, the measured ones lay between our lowest and typical ones, and one of three orders was wrong. In small molecules all four functionals put such tops about 0.2 eV (15%) under CCSD(T)'s, so their agreement doesn't bound the error. A typical value is also unsure by about 0.2 eV (11 to 27%), from the choice of bonds. In films with a metal, a harder search moved values by up to 0.4 eV (about half their size), and a large molecule's typical ones by far more."], "members": [{"member": "Si–O", "note": "It's over 3 bonds. A doubt at one of them: The path's stretches weren't all joined by saddles' own descents, so it may have a further hump. The path's own end is only 0.15 eV under its top, so the way on to the products' lowest form may pass higher.", "r²SCAN+rVV10": 1.8, "r²SCAN": 1.82, "rev-vdW-DF2": 1.76, "PBE0-D3(BJ)": 1.82}, {"member": "Si–Si", "note": "It's over 3 bonds. The potential found a path of this reaction's own at only 4 of 24 random bonds.", "r²SCAN+rVV10": 1.97, "r²SCAN": 1.97, "rev-vdW-DF2": 1.92, "PBE0-D3(BJ)": 2.09}], "agreement": {"margin": 0.1, "all methods": {"on_each_member's_sign": {"agree": 2, "disagree": 0}, "on_each_pair's_order": {"agree": 1, "disagree": 0}}, "r²SCAN against r²SCAN+rVV10": {"on_each_member's_sign": {"agree": 2, "disagree": 0}, "on_each_pair's_order": {"agree": 1, "disagree": 0}, "mean_difference": 0.01, "mean_absolute_difference_as_percent_of_the_mean_size": 0.5, "mean_absolute_difference_in_changes_between_members_as_percent_of_their_mean_size": 11.8}, "rev-vdW-DF2 against r²SCAN+rVV10": {"on_each_member's_sign": {"agree": 2, "disagree": 0}, "on_each_pair's_order": {"agree": 1, "disagree": 0}, "mean_difference": -0.045, "mean_absolute_difference_as_percent_of_the_mean_size": 2.4, "mean_absolute_difference_in_changes_between_members_as_percent_of_their_mean_size": 5.9}, "PBE0-D3(BJ) against r²SCAN+rVV10": {"on_each_member's_sign": {"agree": 2, "disagree": 0}, "on_each_pair's_order": {"agree": 1, "disagree": 0}, "mean_difference": 0.07, "mean_absolute_difference_as_percent_of_the_mean_size": 3.7, "mean_absolute_difference_in_changes_between_members_as_percent_of_their_mean_size": 58.8}}}, {"quantity": "a typical energy of reaction, in eV", "methods_and_checks": ["Plane-wave PAW DFT in VASP 6.6.1, at Γ, in periodic amorphous cells with no surface, which a learned potential quenched or annealed and DFT relaxed. The learned potential PET-MAD searched the bonds, and r²SCAN+rVV10 repeated a few. The other methods are single points at its structures. A molecule H–Y splits across a bond M–X, to give M–Y and X–H. It reacts, with no second one to help it, and energies have no zero-point term. A top is a path's highest saddle, and its barrier counts from the lowest minimum found before it, inside the film. A lowest value is among the few bonds that DFT repeated, and a typical one is a mean over about three near the potential's median. Energies over the free gas include the strain of making room in a cell of fixed volume, which a surface would spare, and which can outweigh the bonds' own energies in a dense film or for a large molecule. At a metal, Y usually ends among several cations, of which M is only one and needn't be the nearest, so a film's different bonds can give much the same products. In a silicate X may have no second Si, so that the reaction there cuts no bridge between two Si. These reactions missed our thin check against measurements: the lowest energies of reaction were about 1.1 eV (530%) too low, the measured ones lay between our lowest and typical ones, and one of three orders was wrong. In small molecules all four functionals put such tops about 0.2 eV (15%) under CCSD(T)'s, so their agreement doesn't bound the error. A typical value is also unsure by about 0.2 eV (11 to 27%), from the choice of bonds. In films with a metal, a harder search moved values by up to 0.4 eV (about half their size), and a large molecule's typical ones by far more."], "members": [{"member": "Si–O", "note": "It's over 3 bonds.", "r²SCAN+rVV10": 0.58, "r²SCAN": 0.79, "rev-vdW-DF2": 0.71, "PBE0-D3(BJ)": 0.68}, {"member": "Si–Si", "note": "It's over 3 bonds. The potential found a path of this reaction's own at only 4 of 24 random bonds.", "r²SCAN+rVV10": -0.36, "r²SCAN": -0.17, "rev-vdW-DF2": -0.1, "PBE0-D3(BJ)": -0.17}], "agreement": {"margin": 0.1, "all methods": {"on_each_member's_sign": {"agree": 1, "disagree": 0, "too_close_to_tell": 1}, "on_each_pair's_order": {"agree": 1, "disagree": 0}}, "r²SCAN against r²SCAN+rVV10": {"on_each_member's_sign": {"agree": 2, "disagree": 0}, "on_each_pair's_order": {"agree": 1, "disagree": 0}, "mean_difference": 0.2, "mean_absolute_difference_as_percent_of_the_mean_size": 42.6, "mean_absolute_difference_in_changes_between_members_as_percent_of_their_mean_size": 2.1}, "rev-vdW-DF2 against r²SCAN+rVV10": {"on_each_member's_sign": {"agree": 1, "disagree": 0, "too_close_to_tell": 1}, "on_each_pair's_order": {"agree": 1, "disagree": 0}, "mean_difference": 0.195, "mean_absolute_difference_as_percent_of_the_mean_size": 41.5, "mean_absolute_difference_in_changes_between_members_as_percent_of_their_mean_size": 13.8}, "PBE0-D3(BJ) against r²SCAN+rVV10": {"on_each_member's_sign": {"agree": 2, "disagree": 0}, "on_each_pair's_order": {"agree": 1, "disagree": 0}, "mean_difference": 0.145, "mean_absolute_difference_as_percent_of_the_mean_size": 30.9, "mean_absolute_difference_in_changes_between_members_as_percent_of_their_mean_size": 9.6}}}]}